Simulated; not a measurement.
{"formula": "DyCu6O8Cl", "space_group": "Fm-3m", "property": "magnetic ground state among collinear orders", "method": {"name": "r²SCAN", "program": "our DFT code", "known_error": "On oxides and halides that come out as metals without a U in our tests, it told rightly whether a magnet has a net moment or is an antiferromagnet in 25 of 44, and gave moments to 32 of 38 that have no magnetic order. Its competing phases and elements may have used any of our builds. Put on one zero, their energies agreed within 0.13 meV per atom in nine of ten, but about one magnetic run in fifty ended in another state."}, "notes": ["The moments are spins alone, and a site's is that within a sphere whose radius is about 0.4 of its atom's shortest bond.", "The polarisation is averaged over about 0.1 eV.", "Dy is calculated as trivalent, with its 4f electrons held in the core, so their moment and levels are left out. Its PAW file is pslibrary's, regenerated with an added f projector that was set by agreement with VASP.", "Without a U, r²SCAN can turn an insulating oxide or halide with moments into a metal.", "r²SCAN can give a metal moments that are too large, or that the real one lacks, and can choose the wrong order."], "caution": "Some of these results are doubtful; see the notes after them.", "values": {"magnetic_order_without_4f_moments": "ferrimagnetic", "kind_of_order_is_decided_in_this_method": true, "net_moment_without_4f_moments_μB_per_formula_unit": 2.0, "magnetisation_without_4f_moments_T": 0.12, "site_moments_without_4f_moments_μB": {"Cu": [0.39, -0.53], "O": [0.12, 0.01]}, "spin_polarisation_at_fermi_level_percent_without_4f_moments": 97, "whole_band_gap_of_the_insulating_spin_eV": 0.3, "list_of_orders": [{"order": "the ground state's order (spins opposed in 1/3 of the Cu–Cu pairs at 3.24 Å and 1/3 at 4.59 Å)", "energy_meV_per_magnetic_atom": -2.7}, {"order": "parallel spins", "energy_meV_per_magnetic_atom": 0}, {"order": "spins opposed in 5/12 of the Cu–Cu pairs at 3.24 Å and half at 4.59 Å", "energy_meV_per_magnetic_atom": 2.1}, {"order": "spins opposed in 2/3 of the Cu–Cu pairs at 3.24 Å and none at 4.59 Å", "energy_meV_per_magnetic_atom": 3.0}]}, "structure": {"cell": {"a": 9.175}, "sites": [["Dy", "4a", 0, 0, 0], ["Cu", "24d", 0, 0.25, 0.25], ["Cl", "4b", 0.5, 0.5, 0.5], ["O", "32f", 0.1446, 0.1446, 0.1446]], "relaxed_in": "r²SCAN", "starting_structure": "a calculated one, made by putting other elements into a structure from the Materials Project or the Crystallography Open Database and relaxing it with the learned potential PET-OMat"}, "ground_state": {"method": "r²SCAN", "program": "our DFT code", "energy_above_hull_meV_per_atom": 0}, "notes_on_the_results": {"notes": ["By their coarse meshes of k-points, the list's energies can be several meV off.", "Spins are opposed in 1/3 of the Cu–Cu pairs at 3.24 Å and in 1/3 at 4.59 Å.", "This is the lowest state found from 12 collinear starts. The list's distances and energies, per Cu, are from rougher runs with fewer k-points, on the structure relaxed from parallel spins. With the two compared states relaxed and with the full k-points, this state lies 6.2 meV per Cu below parallel spins. The list leaves out further states, from +8.0 up.", "In its magnetic order, a distortion strains the crystal by up to 0.4% and shifts atoms by up to 0.03 Å, which is averaged out in the structure that is given. Before that averaging, 5/6 of Cu has 4 O (2 at 1.90 and 2 at 1.91 Å) and 1/6 has 4 O at 1.93 Å.", "It is a half-metal, with its gap in the minority spin."]}}